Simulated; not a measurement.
{"formula": "Ca2RhPd", "space_group": "P4/mmm", "property": "plasma frequency and Fermi velocity", "method": {"name": "r²SCAN", "program": "The DFT code and BoltzTraP2 26.3.1", "known_error": "In our tests on 28 metals, its plasma frequencies missed the measured ones by 13% in the median and were mostly too high, most of all in the magnets Fe and FeSn, at 1.7 and 2.6 times the measured."}, "notes": ["BoltzTraP2 interpolated the bands from 250 irreducible k-points. The sums over the Fermi surface are at 300 K, without spin–orbit coupling. The plasma frequency is Drude's, unscreened. All electrons are taken to have one mean free path λ, which isn't calculated. Correlations that make electrons heavier are left out."], "structure": {"cell": {"a": 4.845, "c": 3.474}, "sites": [["Ca", "2e", 0, 0.5, 0.5], ["Rh", "1a", 0, 0, 0], ["Pd", "1c", 0.5, 0.5, 0]], "relaxed_in": "r²SCAN", "starting_structure": "a calculated one from the Alexandria database"}, "values": {"plasma_frequency_eV": 5.45, "rms_fermi_velocity_1e5_m_per_s": 8.38, "resistivity_times_mean_free_path_1e-16_ohm_m2": 14.3, "lowest_plasma_frequency_eV": 4.87, "highest_plasma_frequency_eV": 5.71, "resistivity_times_mean_free_path_along_best_axis_1e-16_ohm_m2": 13.4, "resistivity_times_mean_free_path_along_worst_axis_1e-16_ohm_m2": 16.5}, "ground_state": {"method": "r²SCAN", "program": "dft", "energy_above_hull_meV_per_atom": 83, "magnetic_order": "none"}, "notes_on_the_results": {"notes": ["The plasma frequency is 5.71 eV in the ab plane and 4.87 along c, with a root mean square of 5.45. On their own k-mesh, these sums have 0.33 states per eV and atom at the Fermi level.", "The resistivity times λ is 13.4 × 10⁻¹⁶ Ω m² in the ab plane and 16.5 along c, with a harmonic mean of 14.3."]}, "run_times": {"this_property": ["r²SCAN single point with band energies, 3 runs (4 atoms, 512 k-points): from 13 s (bands at 320 k-points) to 23 s (bands at 250 k-points) on 4 vCPUs (Intel Xeon), summing to 57 s.", "BoltzTraP2, band interpolation and Boltzmann transport, 2 runs (4 atoms, 4 bands): 11 s (100 irreducible k-points) and 11 s (250 irreducible k-points) on 4 vCPUs (Intel Xeon).", "Together these used 5.3 vCPU-minutes."]}}